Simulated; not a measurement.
{"formula": "CaAlO(BO3)", "space_group": "Ccc2", "property": "doping limits", "method": {"name": "r²SCAN supercells of the charged native defects, at one k-point, corrected for their size, and set against HSE06's band edges", "program": "VASP 6.6.1, with our DFT code for the band edges and the permittivity, and pydefect 0.10.1 for the correction", "known_error": "Where two crystals' limits differed by 0.75 eV or more, the one with the lower value had reached the higher measured carrier density in 26 of 26 p-type pairs, mostly against three oxides, and 36 of 47 n-type ones, and in wide gaps the limits can be too hopeful by 0.7 eV or more."}, "notes": ["A limit is the Fermi level at which the first of these native defects costs nothing, and says nothing of whether a dopant dissolves or is shallow.", "The remaining notes are on the crystal's structure and ground state.", "The gap in r²SCAN is typically 20 to 30% too narrow, by our tests."], "caution": "Some of these results are doubtful; see the notes after them.", "structure": {"cell": {"a": 8.259, "b": 15.232, "c": 5.751}, "sites": [["Ca", "8d", 0.1426, 0.093, 0], ["Al", "8d", 0.0136, 0.294, 0.2713], ["B", "8d", 0.2368, 0.39, 0.5342], ["O", "8d", 0.0316, 0.2332, 0.018], ["O", "8d", 0.131, 0.0579, 0.5632], ["O", "8d", 0.1511, 0.3671, 0.7316], ["O", "8d", 0.1881, 0.3611, 0.3169]], "relaxed_in": "r²SCAN", "starting_structure": "a measured one from the Crystallography Open Database"}, "values": {"host_band_gap_eV": 6.59, "p_type_limit_above_valence_band_eV": null, "n_type_limit_below_conduction_band_eV": 0.4, "growth_for_these_limits": "the best for each doping", "are_only_lower_bounds": true}, "ground_state": {"method": "r²SCAN", "program": "our DFT code", "energy_above_hull_meV_per_atom": 10, "magnetic_order": "none"}, "notes_on_the_results": {"notes": ["The limits are from vacancies of Ca, Al, B and O; the vacancy of a whole BO₃ ion; interstitial Ca, Al, B and O; the antisites O on Ca, O on Al, O on B, Ca on O, Al on O, Al on Ca, B on O and Ca on Al. Of the sites of O, only three were calculated. Net charges are in brackets, with any spin. With its electrons paired, each is taken at its usual charges, or, if it has none, at growing charges of both signs, up to one that is too great for it, and beyond 4 only as far as its ions' full charges lead. Unpaired electrons are tried where one of those states has a level for them. A listed state needn't be the defect's stable one anywhere in the gap, and at a high charge may include carriers that the host traps beside it. No molecular ion was calculated as an interstitial. The supercell has 84 atoms, and its images lie 10.1 Å apart. There, at one mean-value k-point, away from Γ, VASP relaxed 151 defect structures with PBEsol, and then, with r²SCAN, each defect's best at each charge that it held. A relaxation stops, often at its first step in the second functional, once it is predicted to gain under 4 meV more in the first or 8 meV in the second, and that gain is counted. One that runs out of steps may have up to 50 meV left. The size correction (after Kumagai and Oba) uses a static permittivity of 5.4 to 8.5 by axis.", "Aligned by the mean electrostatic potential, HSE06's valence-band top lies 0.84 eV below r²SCAN's, and its conduction-band bottom 0.30 eV above r²SCAN's, whose gap is 5.45 eV with the supercell's settings. The chemical potentials are bounded by the crystal's competing phases, calculated in our DFT code with r²SCAN at 0 K, and by O₂ at 1000 K and 1 bar, with free energies from CODATA and the NIST-JANAF tables. Any lower form of its own formula is ignored. These energies put the crystal 10 meV per atom above its competing phases of other formulas, which is within the functional's error, so it is taken as level with them, which narrows the chemical potentials' range or fixes them.", "p-type limit: not settled, since the whole cell rearranged around one form of the O vacancy (2+), which might pin first. The structures that did settle put it at 1.22 eV or more, counted from the valence-band top into the gap. With the Fermi level at that value, interstitial Ca (2+) costs nothing. This is with chemical potentials, counted from the elements at 0 K, of −5.95 eV for Ca, −6.62 eV for Al, −5.10 eV for B and −1.10 eV for O, in equilibrium with O₂ gas at 1000 K and 1 bar, solid Al₂O₃ from the Materials Project, solid Ca₂B₂O₅ from the Materials Project and solid CaB₂O₄ from the Materials Project.", "In that growth, with the Fermi level at the valence-band top, the formation energies, in the order in which the donors would pin it, are −2.44 eV for interstitial Ca (2+), −1.94 eV for the O vacancy (2+), −2.83 eV for the BO₃ vacancy (3+), −3.34 eV for Ca on O (4+), −0.56 eV for Al on Ca (+), −1.61 eV for interstitial B (3+), −0.77 eV for Al on O (5+), −0.21 eV for interstitial Al (3+), 0.12 eV for Al on O (4+, spin 1/2), 0.52 eV for Ca on O (3+, spin 1/2), 1.46 eV for Al on O (3+), 1.03 eV for the BO₃ vacancy (2+, spin 1/2), 1.86 eV for interstitial B (2+, spin 1/2), 2.22 eV for interstitial Al (2+, spin 1/2), 2.52 eV for Ca on O (2+), 4.06 eV for B on O (3+), 1.83 eV for the O vacancy (+, spin 1/2), 4.98 eV for O on Al (2+, spin 1/2), 2.49 eV for interstitial Ca (+, spin 1/2), 6.03 eV for B on O (2+, spin 1/2), 6.07 eV for Al on O (2+, spin 1/2), 4.22 eV for O on B (+), 5.44 eV for O on Al (+, spin 1), 5.60 eV for O on Ca (+, spin 1/2), 7.56 eV for Ca on O (+, spin 1/2), 9.47 eV for B on O (+) and 10.21 eV for Al on O (+). For a lower form of Al on O (3+), a lower form of Al on O (5+), a lower form of B on O (3+) and B on O (5+) there is only a rough estimate from PBEsol, by which each would pin the Fermi level later. Interstitial Ca (2+) has 6 O at 2.40 to 2.74 Å and 2 B at 2.75 Å.", "n-type limit: 0.40 eV, counted from the conduction-band bottom into the gap. With the Fermi level there, the Ca vacancy (2−) costs nothing. This is with chemical potentials, counted from the elements at 0 K, of −2.58 eV for Ca, −1.63 eV for Al, −0.14 eV for B and −4.43 eV for O, in equilibrium with solid Al₂O₃ from the Materials Project, solid Ca₂B₂O₅ from the Materials Project, solid B₆O from the Materials Project and solid Ca₃(BO₃)₂ from the Materials Project.", "In that growth, with the Fermi level at the conduction-band bottom, the formation energies, in the order in which the acceptors would pin it, are −0.80 eV for the Ca vacancy (2−), −0.06 eV for interstitial O (2−), 0.91 eV for the Al vacancy (3−), 1.89 eV for the B vacancy (3−), 2.14 eV for O on Ca (3−, spin 1/2), 0.76 eV for Ca on Al (−), 3.93 eV for O on B (5−), 2.37 eV for B on O (3−), 2.44 eV for B on O (2−, spin 1/2), 5.43 eV for O on B (4−, spin 1/2), 5.06 eV for Al on O (3−), 5.67 eV for O on B (3−), 3.81 eV for the B vacancy (2−, spin 1/2), 3.98 eV for the Al vacancy (2−, spin 1/2), 6.36 eV for O on Al (3−), 9.01 eV for Ca on O (4−), 4.58 eV for Al on O (2−, spin 1/2), 4.78 eV for O on Ca (2−), 7.57 eV for Ca on O (3−, spin 1/2), 2.65 eV for interstitial O (−, spin 1/2), 6.51 eV for Ca on O (2−), 3.82 eV for the Ca vacancy (−, spin 1/2), 3.83 eV for B on O (−), 8.23 eV for O on B (2−, spin 1/2), 8.48 eV for O on Al (2−, spin 1/2), 5.13 eV for Al on O (−), 6.13 eV for Ca on O (−, spin 1/2), 9.18 eV for O on Ca (−, spin 1/2), 11.13 eV for O on B (−) and 11.23 eV for O on Al (−). Where a defect costs more at a greater charge, by these energies it never takes that charge with the Fermi level in the gap. For O on Ca (4−), a lower form of O on Al (3−), O on Al (5−) and a lower form of O on B (5−) there is only a rough estimate from PBEsol, by which each would pin the Fermi level later. Around the Ca vacancy (2−), its 6 nearest O (at first 2.33 to 2.57 Å away) move by 0.1 to 0.5 Å outwards.", "HSE06 often falls short in a gap this wide. DD-RSH-CAM, a hybrid whose exact exchange follows the crystal's screening in r²SCAN, puts the band edges 9.2 eV apart, by our DFT code and without spin–orbit coupling. In oxides that is often 0.5 eV or more too wide. With its edges in place of HSE06's, the same defects would give an n-type limit of 1.12 eV. That can't be trusted across so large a difference, but the limits from HSE06 are probably too hopeful.", "O on Ca (2+), O on Al (3+), O on B (3+), O on B (2+) and Al on Ca (2+) are left out, since each doesn't hold that charge here, and takes electrons from the valence band or from distant atoms. Whether a defect holds a charge was tested only in PBEsol or r²SCAN, so a state that is left out might be held with the Fermi level between r²SCAN's band edge and HSE06's. One of the runs for O on Ca (4−) gave no usable energy, so a cheaper form may have been missed."]}, "run_times": {"this_property": ["Our DFT code, r²SCAN single point (28 atoms, 24 k-points): 9 s on 4 vCPUs (AMD EPYC).", "Our DFT code, HSE06 single point (28 atoms, 24 k-points): 47 s on 16 vCPUs (AMD EPYC).", "Our DFT code, r²SCAN single point with band energies (28 atoms, 48 k-points, bands at 4 k-points): 24 s on 4 vCPUs (AMD EPYC).", "Our DFT code, r²SCAN DFPT Γ-point phonons, permittivity and Born charges with their ground state (28 atoms, 24 k-points, further k-points of its own for the field's response): 74 s on 16 vCPUs (AMD EPYC).", "pydefect, finite-size charge corrections, 208 runs: 1 to 4 s each on 4 vCPUs (AMD EPYC), summing to 8.0 min.", "Our DFT code, r²SCAN DFPT permittivity and Born charges with their ground state (28 atoms, 24 k-points, further k-points of its own for the field's response): 17 s on 16 vCPUs (AMD EPYC).", "Our DFT code, RPA@r²SCAN dielectric matrix at one q-point with its ground state (28 atoms, 2 k-points, 1,509 empty bands, 150 eV screening cutoff): 45 s on 16 vCPUs (AMD EPYC).", "Our DFT code, DD-RSH-CAM single point (28 atoms, 24 k-points): 96 s on 16 vCPUs (AMD EPYC).", "Its runs, timed or not, include those on the perfect crystal, and any on an element, but not those behind its hull of competing phases."]}}